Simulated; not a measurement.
{"formula": "MnRhSe2", "space_group": "Pmm2", "property": "magnetocrystalline anisotropy and orbital moments", "method": {"name": "r²SCAN with spin–orbit coupling, in the projected form, by second variation, summed by tetrahedra", "program": "dft", "known_error": "On 20 ferromagnetic metals in our tests, given their measured structures and orders, it had the measured easy direction for 16 and the anisotropy constant within a factor of two for 10, but another order can reverse its sign. r²SCAN has no unique form for spins that can tilt. On 60 random magnets with small cells, in the DFT code but with smearing, older PAW data and coarser k-meshes, the spin–orbit part in its multicollinear form, which we trust less, differed from the projected form's by a median of 21%, and had the other sign for 6. In the projected form, second variation came within 10% of self-consistent runs for 56 of the 58 of those that had both."}, "notes": ["In the calculated order, spins are opposed in all of the Mn–Mn pairs at 3.80 Å and in none at 3.96 Å. The real crystal's pattern can be another.", "The anisotropy is for 0 K, and includes the dipolar energy. We haven't tested the orbital moments against measurements.", "An element's sites are numbered as they come in the structure.", "The remaining notes are on the crystal's structure and ground state.", "Without a U, r²SCAN+rVV10 can turn an insulating sulfide or selenide with moments into a metal, as r²SCAN did GaV₄S₈ in our tests, though most such metals had no gap in HSE06 either.", "r²SCAN+rVV10 can give a metal moments that are too large, or that the real one lacks, and can choose the wrong order."], "structure": {"cell": {"a": 3.805, "b": 3.963, "c": 5.451}, "sites": [["Mn", "1a", 0, 0, 0], ["Rh", "1d", 0.5, 0.5, 0.0181], ["Se", "1b", 0, 0.5, 0.7356], ["Se", "1c", 0.5, 0, 0.2898]], "relaxed_in": "r²SCAN+rVV10", "starting_structure": "a calculated one from the Alexandria database"}, "values": {"anisotropy_constant_MJ_per_m3": 0.98, "anisotropy_energy_meV_per_magnetic_atom": 0.5, "easy_axis": "c", "hard_axis": "a", "direction_is_clear_of_the_k_point_error": true, "orbital_moments_μB": {"spins along c": {"Mn": 0.009, "Se1": 0.007}, "spins along b": {"Mn": 0.019, "Se1": 0.007}}}, "ground_state": {"method": "r²SCAN+rVV10", "program": "dft", "energy_above_hull_meV_per_atom": 244, "magnetic_order": "antiferromagnetic"}, "notes_on_the_results": {"notes": ["Spin–orbit coupling is added to the collinear state by second variation. In r²SCAN the spin moments within atomic spheres are Mn ±3.52, Se1 ±0.13 μB.", "The easiest direction is c. Spins along b cost 0.50 meV per magnetic atom more, and along a, the hardest, 0.52. The barrier between the first two is K = 0.98 MJ/m³, to within about 0.13 from the k-points and how they are summed.", "In meV per magnetic atom, the energy along b less that along c is made of +0.52 from spin–orbit coupling in second variation with smearing, +0.00 from removing the smearing and −0.02 from the dipolar fields between the atoms (without a sample's shape). Half the change in each element's spin–orbit energy is Mn +0.31, Rh +0.05, Se +0.18. That splits what two elements cause together equally between them, and would add up to the first part if second order were exact.", "Orbital moments are means over a site's atoms, projected on orthogonalised (Löwdin) atomic orbitals, in second variation, and positive where parallel to the atom's spin.", "The dipolar part is summed over the spin density of the run without spin–orbit coupling. It leaves out each atom's field on itself, taking an atom to be all the points that lie nearest to it. With touching spheres as the atoms, it would be −0.01 meV per magnetic atom, in place of −0.02.", "In its projected form, r²SCAN sees the spin density only along the direction that is being tested, so a tilt of the spins away from that direction has no exchange field.", "The finest k-mesh has 2,048 points. The directions' energies are summed on it by tetrahedra, which have no smearing but converge more slowly with the k-mesh. The density, the spin and orbital moments and the elements' shares have a Gaussian smearing of 0.1 eV. The PAW data and the cutoff, of 528 eV, are the defaults of the DFT code.", "The remaining notes are on the crystal's structure and ground state.", "The crystal's relaxation began in space group Pm with 4 atoms in the primitive cell, and ended within 0.03 Å of the higher symmetry of space group Pmm2."]}, "run_times": {"this_property": ["r²SCAN single point (8 atoms, 256 k-points, spin-polarised): 53 s on 4 vCPUs (Intel Xeon).", "NumPy and SciPy, dipolar sum over the spin density: 5 s on 4 vCPUs (Intel Xeon).", "r²SCAN single point with force-theorem magnetic anisotropy, continued from the converged state (8 atoms, 256 k-points, 2,048-point k-mesh for the non-self-consistent bands, spin-polarised): 7.7 min on 4 vCPUs (Intel Xeon).", "Together these used 35 vCPU-minutes."]}}